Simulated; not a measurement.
{"formula": "CsGaHP3O10", "space_group": "C2", "property": "Seebeck coefficient against doping and temperature", "of": {"carriers": "electrons"}, "method": {"name": "Boltzmann equation at a constant relaxation time, on HSE06's bands with spin–orbit coupling, as our own script fitted them to its levels and r²SCAN's", "program": "The DFT code and BoltzTraP2 26.3.1", "known_error": "In our only tests with gaps over 1 eV in r²SCAN, on three oxides and TiCoSb, whose gaps reach 2.2 eV, it fell short of all 14 measured coefficients, typically by a third."}, "notes": ["BoltzTraP2 interpolated the bands from 227 k-points that symmetry leaves distinct, and misses further points near the edges by about 1 meV.", "Each mass is that of one parabolic band with as many electrons and the same conductivity or Seebeck coefficient.", "The values without an axis are for grains of all orientations side by side. In so low a symmetry the axes are the conductivity's principal ones, which are found anew at each doping and temperature.", "While one sign of carrier conducts, the coefficient depends on how the relaxation time changes with energy, and not on its length. The second set of values has scattering in proportion to the density of states, which in doped crystals missed measurements by more, nearly always falling short, and sometimes had the wrong sign.", "The highest power factor is sought among the dopings of 10¹⁷ to 10²¹ per cm³ that give the coefficient the carriers' own sign, and leave the Fermi level within 0.5 eV of the gap.", "Doping only moves the Fermi level in the static crystal's bands, which is crude at 10²¹ per cm³. Phonon drag and polarons are left out, and whether the crystal can be so doped or so heated isn't calculated.", "The remaining notes are on the crystal's structure and ground state.", "The gap in r²SCAN is typically 20 to 30% too narrow, by our tests."], "caution": "Some of these results are doubtful; see the notes after them.", "values": {"net_doping_per_cm3": [1e+18, 1e+19, 1e+20, 1e+21], "seebeck_coefficient_microvolt_per_K": {"300 K": [-400, -210, -66, null], "600 K": [-490, -295, -121, null], "900 K": [-543, -346, -163, null]}, "seebeck_coefficient_with_scattering_by_density_of_states_microvolt_per_K": {"300 K": [-352, -168, -43, null], "600 K": [-442, -248, -85, null], "900 K": [-494, -298, -120, null]}, "seebeck_coefficient_by_axis_microvolt_per_K": {"best conducting": {"300 K": [-401, -210, -66, null], "600 K": [-490, -295, -121, null], "900 K": [-544, -347, -163, null]}, "second": {"300 K": [-400, -210, -67, null], "600 K": [-490, -295, -121, null], "900 K": [-544, -347, -163, null]}, "third": {"300 K": [-400, -210, -66, null], "600 K": [-490, -294, -121, null], "900 K": [-543, -346, -162, null]}}, "conductivity_over_relaxation_time_1e18_per_ohm_m_s": {"300 K": [0.057, 0.57, 5.5, null], "600 K": [0.056, 0.56, 5.4, null], "900 K": [0.055, 0.55, 5.3, null]}, "conductivity_over_relaxation_time_by_axis_1e18_per_ohm_m_s": {"best conducting": {"300 K": [0.062, 0.62, 6.0, null], "600 K": [0.061, 0.61, 5.9, null], "900 K": [0.059, 0.59, 5.8, null]}, "second": {"300 K": [0.056, 0.55, 5.4, null], "600 K": [0.054, 0.54, 5.3, null], "900 K": [0.053, 0.53, 5.2, null]}, "third": {"300 K": [0.055, 0.54, 5.2, null], "600 K": [0.053, 0.53, 5.1, null], "900 K": [0.052, 0.52, 5.0, null]}}, "fermi_level_above_the_conduction_band_bottom_eV": {"300 K": [-0.05, 0.02, 0.15, null], "600 K": [-0.17, -0.04, 0.14, null], "900 K": [-0.3, -0.11, 0.12, null]}, "conductivity_mass_in_electron_masses": {"300 K": [0.49, 0.49, 0.51, null], "600 K": [0.5, 0.5, 0.52, null], "900 K": [0.51, 0.52, 0.53, null]}, "seebeck_mass_in_electron_masses": {"300 K": [0.48, 0.49, 0.49, null], "600 K": [0.49, 0.49, 0.49, null], "900 K": [0.49, 0.49, 0.49, null]}, "highest_power_factor_over_relaxation_time_1e10_W_per_m_K2_s": {"300 K": 2.9, "600 K": 8.0, "900 K": 14}, "doping_at_that_power_factor_per_cm3": {"300 K": 3e+19, "600 K": 8e+19, "900 K": 2e+20}, "seebeck_coefficient_at_that_power_factor_microvolt_per_K": {"300 K": -130, "600 K": -136, "900 K": -134}, "gap_of_these_bands_eV": 6.87}, "structure": {"cell": {"a": 9.066, "b": 8.756, "c": 6.23, "beta": 111.88}, "sites": [["Cs", "2a", 0, 0, 0], ["Ga", "2b", 0, 0.6645, 0.5], ["H", "2b", 0, 0.2541, 0.5], ["P", "2a", 0, 0.5678, 0], ["P", "4c", 0.1819, 0.3831, 0.3946], ["O", "4c", 0.0517, 0.6603, 0.8383], ["O", "4c", 0.0596, 0.2568, 0.3579], ["O", "4c", 0.1431, 0.4581, 0.1384], ["O", "4c", 0.1494, 0.8297, 0.534], ["O", "4c", 0.1658, 0.5103, 0.5495]], "relaxed_in": "r²SCAN", "starting_structure": "a measured one from the Crystallography Open Database"}, "ground_state": {"method": "r²SCAN", "program": "dft", "energy_above_hull_meV_per_atom": 0, "magnetic_order": "none"}, "notes_on_the_results": {"notes": ["The bands are r²SCAN's, corrected by a fit to HSE06's own levels at 44 k-points. Near the edges the fit misses a point that is left out of it by about 1 meV, on average.", "The bands have a gap of 6.87 eV, against a gap of 5.70 eV in r²SCAN with spin–orbit coupling.", "Within 0.3 eV of their bottom, the conduction bands have minima at Γ (one valley).", "A null Seebeck coefficient at one doping is where the Fermi level would lie over 0.5 eV beyond the gap, which wasn't calculated."]}, "run_times": {"this_property": ["r²SCAN+SOC single point with band energies, 6 runs (16 atoms, 45 k-points): from 13 s (bands at 8 k-points) to 41 s (bands at 81 k-points) on 16 vCPUs (AMD EPYC), summing to 2.8 min.", "Gaussian-process model of a hybrid's correction to the bands, 3 runs: 2 s each on 4 vCPUs (AMD EPYC), summing to 6 s.", "HSE06+SOC single point with band energies, 2 runs (16 atoms, 18 k-points, light settings): 93 s (bands at 16 k-points) and 2.1 min (bands at 20 k-points) on 16 vCPUs (AMD EPYC).", "BoltzTraP2, band interpolation and Boltzmann transport (16 atoms, 16 bands, 227 irreducible k-points): 6 s on 4 vCPUs (AMD EPYC).", "BoltzTraP2, band interpolation and search for valleys (16 atoms, 16 bands, 227 irreducible k-points): 3 s on 4 vCPUs (AMD EPYC).", "Together these used 1.8 vCPU-hours."]}}